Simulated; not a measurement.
{"series": "Permittivity and gap: perovskite SrTiO₃ with n times 1 Al for Ti and 1 Nb for Ti, in the lowest arrangement found, stress-free", "what_changes": "the share", "about": "These values are gathered from the members' own records, and the series may have further members that aren't given here. A pair of members is compared in the methods that have both. The methods disagree on it if two put it in opposite orders, each by more than any stated margin, and it's otherwise too close to tell if one is within that margin. Signs are counted likewise. A percentage is null where the mean size is within the margin. Agreement between methods doesn't show that they're right.", "quantities": [{"quantity": "1000 over the mean static permittivity", "methods_and_checks": [{"for": ["n = 0"], "about": "DFT in VASP at 0 K, in small ordered cells, from structures that the learned potential PET-MAD proposed. Each functional has its own relaxations. A ferroelectric cell's permittivity is that of one frozen domain. So a dopant or strain that makes it more polar can lower it here, and yet raise it at room temperature, by bringing the Curie point nearer. No such permittivity has a check against measurements. Of the checks against measurements that bear on such cells, r²SCAN+rVV10 passed 2 and missed 2, as the members' records say. Undoped SrTiO₃ is slightly ferroelectric here in r²SCAN+rVV10 and PBEsol, but not in the LDA, so a change that undoes this can raise its permittivity. The real crystal isn't polar even when cold, because of its ions' quantum motion, which is left out here."}, {"for": ["n = 1 in 8 formula units, Sr₈Ti₆AlNbO₂₄", "n = 1 in 4 formula units, Sr₄Ti₂AlNbO₁₂"], "about": "DFT in VASP at 0 K, in small ordered cells, from structures that the learned potential PET-MAD proposed. Each functional has its own relaxations. A ferroelectric cell's permittivity is that of one frozen domain. So a dopant or strain that makes it more polar can lower it here, and yet raise it at room temperature, by bringing the Curie point nearer. No such permittivity has a check against measurements. Of the checks against measurements that bear on such cells, r²SCAN+rVV10 passed 2 and missed 3, as the members' records say. It missed the check of changes with doping and alloying. A doped cell is one arrangement in one shape of cell, either of which can decide the sign of a change. Undoped SrTiO₃ is slightly ferroelectric here in r²SCAN+rVV10 and PBEsol, but not in the LDA, so a change that undoes this can raise its permittivity. The real crystal isn't polar even when cold, because of its ions' quantum motion, which is left out here."}], "members": [{"member": "n = 0", "note": "By formal charges, its ions' shifts give a polarisation in µC/cm² of 8.6 in r²SCAN+rVV10, 13.5 in PBEsol and 0 in the LDA. Its own record lists a doubt.", "r²SCAN+rVV10": 1.5, "PBEsol": 3.1, "LDA": 1.5}, {"member": "n = 1 in 8 formula units, Sr₈Ti₆AlNbO₂₄", "note": "As the cell repeats, its added Nb and Al atoms form endless rows of sites under 4 Å apart. By formal charges, its ions' shifts give a polarisation in µC/cm² of 4.9 in r²SCAN+rVV10, 6 in PBEsol and 3.3 in the LDA. Its own record lists a doubt.", "r²SCAN+rVV10": 5.4, "PBEsol": 4.3, "LDA": 5.7}, {"member": "n = 1 in 4 formula units, Sr₄Ti₂AlNbO₁₂", "note": "As the cell repeats, its added Nb and Al atoms form endless rows of sites under 4 Å apart. Its own record lists a doubt.", "r²SCAN+rVV10": 7.5, "PBEsol": 5.9, "LDA": 11.4}], "agreement": {"margin": 0.3, "all methods": {"on_each_member's_sign": {"agree": 3, "disagree": 0}, "on_each_pair's_order": {"agree": 3, "disagree": 0}}, "PBEsol against r²SCAN+rVV10": {"on_each_member's_sign": {"agree": 3, "disagree": 0}, "on_each_pair's_order": {"agree": 3, "disagree": 0}, "mean_difference": -0.367, "mean_absolute_difference_as_percent_of_the_mean_size": 29.9, "mean_absolute_difference_in_changes_between_members_as_percent_of_their_mean_size": 53.3}, "LDA against r²SCAN+rVV10": {"on_each_member's_sign": {"agree": 3, "disagree": 0}, "on_each_pair's_order": {"agree": 3, "disagree": 0}, "mean_difference": 1.4, "mean_absolute_difference_as_percent_of_the_mean_size": 29.2, "mean_absolute_difference_in_changes_between_members_as_percent_of_their_mean_size": 65.0}}}, {"quantity": "the permittivity between fields of ±1 MV/cm along the most polarisable axis", "methods_and_checks": [{"for": ["n = 0"], "about": "DFT in VASP at 0 K, in small ordered cells, from structures that the learned potential PET-MAD proposed. Each functional has its own relaxations. Of the checks against measurements that bear on such cells, r²SCAN+rVV10 passed none and missed 1, as the members' records say."}, {"for": ["n = 1 in 8 formula units, Sr₈Ti₆AlNbO₂₄", "n = 1 in 4 formula units, Sr₄Ti₂AlNbO₁₂"], "about": "DFT in VASP at 0 K, in small ordered cells, from structures that the learned potential PET-MAD proposed. Each functional has its own relaxations. Of the checks against measurements that bear on such cells, r²SCAN+rVV10 passed none and missed 1, as the members' records say. A doped cell is one arrangement in one shape of cell, either of which can decide the sign of a change."}], "members": [{"member": "n = 0", "note": "The field switches it in r²SCAN+rVV10 and PBEsol. Its own record lists a doubt.", "r²SCAN+rVV10": 239.0, "PBEsol": 267.0, "LDA": 195.0}, {"member": "n = 1 in 8 formula units, Sr₈Ti₆AlNbO₂₄", "note": "As the cell repeats, its added Nb and Al atoms form endless rows of sites under 4 Å apart. Its own record lists a doubt.", "r²SCAN+rVV10": 148.0, "PBEsol": 158.0, "LDA": 126.0}, {"member": "n = 1 in 4 formula units, Sr₄Ti₂AlNbO₁₂", "note": "As the cell repeats, its added Nb and Al atoms form endless rows of sites under 4 Å apart. Its own record lists a doubt.", "r²SCAN+rVV10": 99.5, "PBEsol": 107.0, "LDA": 78.9}], "agreement": {"margin": 5.8, "all methods": {"on_each_member's_sign": {"agree": 3, "disagree": 0}, "on_each_pair's_order": {"agree": 3, "disagree": 0}}, "PBEsol against r²SCAN+rVV10": {"on_each_member's_sign": {"agree": 3, "disagree": 0}, "on_each_pair's_order": {"agree": 3, "disagree": 0}, "mean_difference": 15.2, "mean_absolute_difference_as_percent_of_the_mean_size": 9.4, "mean_absolute_difference_in_changes_between_members_as_percent_of_their_mean_size": 14.7}, "LDA against r²SCAN+rVV10": {"on_each_member's_sign": {"agree": 3, "disagree": 0}, "on_each_pair's_order": {"agree": 3, "disagree": 0}, "mean_difference": -28.9, "mean_absolute_difference_as_percent_of_the_mean_size": 17.8, "mean_absolute_difference_in_changes_between_members_as_percent_of_their_mean_size": 16.8}}}, {"quantity": "the gap, in eV", "methods_and_checks": [{"for": ["n = 0"], "about": "DFT in VASP at 0 K, in small ordered cells, from structures that the learned potential PET-MAD proposed. Each functional has its own relaxations, but for the hybrids and any G₀W₀, which are on the r²SCAN+rVV10 structures. Of the checks against measurements that bear on such cells, HSE06 passed 1 and missed none, as the members' records say."}, {"for": ["n = 1 in 8 formula units, Sr₈Ti₆AlNbO₂₄", "n = 1 in 4 formula units, Sr₄Ti₂AlNbO₁₂"], "about": "DFT in VASP at 0 K, in small ordered cells, from structures that the learned potential PET-MAD proposed. Each functional has its own relaxations, but for the hybrids and any G₀W₀, which are on the r²SCAN+rVV10 structures. Of the checks against measurements that bear on such cells, HSE06 passed 1 and missed none, as the members' records say. A doped cell is one arrangement in one shape of cell, either of which can decide the sign of a change."}], "members": [{"member": "n = 0", "note": "Its own record lists a doubt.", "r²SCAN+rVV10": 2.38, "PBEsol": 2.12, "LDA": 1.98, "HSE06": 3.49, "dielectric-dependent hybrid": 3.42}, {"member": "n = 1 in 8 formula units, Sr₈Ti₆AlNbO₂₄", "note": "As the cell repeats, its added Nb and Al atoms form endless rows of sites under 4 Å apart. Its own record lists a doubt.", "r²SCAN+rVV10": 2.29, "PBEsol": 1.95, "LDA": 1.91, "HSE06": 3.38, "dielectric-dependent hybrid": 3.42}, {"member": "n = 1 in 4 formula units, Sr₄Ti₂AlNbO₁₂", "note": "As the cell repeats, its added Nb and Al atoms form endless rows of sites under 4 Å apart. Its own record lists a doubt.", "r²SCAN+rVV10": 1.9, "PBEsol": 1.58, "LDA": 1.61, "HSE06": 2.96, "dielectric-dependent hybrid": 3.1}], "agreement": {"margin": 0.02, "all methods": {"on_each_member's_sign": {"agree": 3, "disagree": 0}, "on_each_pair's_order": {"agree": 2, "disagree": 0, "too_close_to_tell": 1}}, "PBEsol against r²SCAN+rVV10": {"on_each_member's_sign": {"agree": 3, "disagree": 0}, "on_each_pair's_order": {"agree": 3, "disagree": 0}, "mean_difference": -0.307, "mean_absolute_difference_as_percent_of_the_mean_size": 14.0, "mean_absolute_difference_in_changes_between_members_as_percent_of_their_mean_size": 16.7}, "LDA against r²SCAN+rVV10": {"on_each_member's_sign": {"agree": 3, "disagree": 0}, "on_each_pair's_order": {"agree": 3, "disagree": 0}, "mean_difference": -0.357, "mean_absolute_difference_as_percent_of_the_mean_size": 16.3, "mean_absolute_difference_in_changes_between_members_as_percent_of_their_mean_size": 22.9}, "HSE06 against r²SCAN+rVV10": {"on_each_member's_sign": {"agree": 3, "disagree": 0}, "on_each_pair's_order": {"agree": 3, "disagree": 0}, "mean_difference": 1.09, "mean_absolute_difference_as_percent_of_the_mean_size": 49.6, "mean_absolute_difference_in_changes_between_members_as_percent_of_their_mean_size": 10.4}, "dielectric-dependent hybrid against r²SCAN+rVV10": {"on_each_member's_sign": {"agree": 3, "disagree": 0}, "on_each_pair's_order": {"agree": 2, "disagree": 0, "too_close_to_tell": 1}, "mean_difference": 1.12, "mean_absolute_difference_as_percent_of_the_mean_size": 51.3, "mean_absolute_difference_in_changes_between_members_as_percent_of_their_mean_size": 33.3}}}]}